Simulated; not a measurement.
{"formula": "BaPtAg2In4", "space_group": "R-3m", "property": "electric field gradients and quadrupole couplings", "method": {"name": "r²SCAN", "program": "dft", "known_error": "These runs use's own PAW data, which differ from the ground state's."}, "notes": ["The gradients are for atoms at rest. Vzz is the tensor's principal value of largest size. A coupling is the size of eQVzz/h, for the isotope's tabulated quadrupole moment Q (Stone, IAEA, INDC(NDS)-0833, 2021). A site's number counts its element's sites in the structure's order.", "Spin–orbit coupling is left out, which can move the gradients at and beside Pt and In. In our tests it moved some heavy elements' by next to nothing, and Bi's in Bi₂Se₃ by over half.", "We haven't compared a gradient at Pt with measurement, so the known error doesn't cover it."], "caution": "Some of these results are doubtful; see the notes after them.", "structure": {"cell": {"a": 4.679, "c": 31.221}, "sites": [["Ba", "3a", 0, 0, 0], ["Pt", "3b", 0, 0, 0.5], ["Ag", "6c", 0, 0, 0.2383], ["In", "6c", 0, 0, 0.136], ["In", "6c", 0, 0, 0.4082]], "relaxed_in": "r²SCAN", "starting_structure": "a calculated one from the Alexandria database"}, "values": {"sites": {"Ba": {"Vzz_1e21_V_per_m2": -1.34, "asymmetry": 0.0, "isotope": "137Ba", "quadrupole_coupling_size_MHz": 7.66, "highest_NQR_line_MHz": 3.83}, "Pt": {"Vzz_1e21_V_per_m2": -4.93, "asymmetry": 0.0, "Vzz_axis": "along c (towards a neighbouring In)"}, "Ag": {"Vzz_1e21_V_per_m2": 1.05, "asymmetry": 0.0}, "In1": {"Vzz_1e21_V_per_m2": 9.34, "asymmetry": 0.0, "isotope": "115In", "quadrupole_coupling_size_MHz": 174, "highest_NQR_line_MHz": 29.0}, "In2": {"Vzz_1e21_V_per_m2": -5.85, "asymmetry": 0.0, "isotope": "115In", "quadrupole_coupling_size_MHz": 109, "highest_NQR_line_MHz": 18.2}}}, "ground_state": {"method": "r²SCAN", "program": "dft", "energy_above_hull_meV_per_atom": 118, "magnetic_order": "none"}, "notes_on_the_results": {"notes": ["By Löwdin's projections in the DFT code, Pt's d orbitals hold 9.14 electrons, and dxy + dx²−y² − (dxz + dyz)/2 − dz² is −0.02, with z along the axis of Vzz. These counts move charge from anions to cations, so they compare only between sites with like neighbours, and to about 0.03 electron. A positive imbalance makes Vzz more positive, but uneven p orbitals, which aren't counted, often outweigh it.", "The gradient at Pt is what is left of large parts that cancel.", "At Ba, Ag, In1 and In2, a coarser mesh of k-points may change the gradient by up to a quarter, or by 0.04 × 10²¹ V/m² where it is small."]}, "run_times": {"this_property": ["r²SCAN single point with electric field gradients (8 atoms, 2,700 k-points): 89 s on 4 vCPUs (Intel Xeon).", "r²SCAN single point with electric field gradients on a coarser k-mesh as a check (8 atoms, 968 k-points): 43 s on 4 vCPUs (Intel Xeon).", "r²SCAN single point (8 atoms, 578 k-points): 35 s on 4 vCPUs (Intel Xeon).", "Together these used 11 vCPU-minutes."]}}